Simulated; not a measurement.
{"material": "amorphous SiO₂/largely crystalline HfO₂ with an oxide layer of Nb", "family": "dipole layers between amorphous silica and largely crystalline hafnia", "design": {"dopant": "Nb", "codopant": null, "share": 50}, "added_cations_1e14_per_cm2": {"Nb": 7.26}, "method": "Learned potentials made this structure. NEP89 quenched the two films, and PET-MAD relaxed them, and then, with every mass set to 25 u, melted the middle of the stack at 5000 K, held it at 3200 K for 4.5 ps, cooled it to 1400 K in 9 ps and then to 100 K, and relaxed it. r²SCAN at 500 eV (PAW, Γ point, dipole correction) then relaxed it for up to 12 steps, towards 0.12 eV/Å. Atoms tagged 0 stayed where the potentials put them, and those tagged 2 moved as one body. The undoped stacks' and crystalline oxides' values were calculated beforehand in the DFT code, with the same PAW files. A threshold shift is the vacuum step of a blank, which is the same stack with a layer of HfO₂, less this stack's.", "check_against_measurements": "This method missed its check: for six elements, differences between mean shifts were 0.32 V off, where 0.25 was allowed and predicting no change gives 0.44. That supports a large change's direction, and not its size. The other quantities are unchecked. No measured shift was compared for Nb.", "limits": "There is no silicon channel, gate metal or fixed charge, and the layer was put at the interface by hand. The potentials have no explicit long-range electrostatics. PET-MAD's energies favour large dipoles more than r²SCAN's do, so it probably exaggerates differences between layers. The slab's free faces can set its gap. The melt's height is fixed by an assumed volume for each oxide, which the added thickness mostly repeats.", "note": "This is one small glass. Its step scatters from glass to glass by 0.6 to 1.2 V, depending on the layer, so only the mean of many is a prediction. A state's shares are as the DFT code divides it among the atoms, and another division would give other shares.", "zero_of_the_shifts": "The blank only adds HfO₂ to HfO₂, which should shift nothing, yet its vacuum step lies 0.26 ± 0.05 V from that of the stack with no layer, for an unknown cause. So the zero of these shifts is unsure by about that much, and those from the blank were mostly more negative than the measured ones. This layer's mean shift is negative from the blank and positive from the stack with no layer, so the calculation doesn't show which way it moves a threshold.", "threshold_shift_of_all_cells_V": {"mean": -0.194, "standard_error": 0.054, "cells": 128, "mean_from_the_stack_with_no_layer": 0.071}, "r2SCAN": {"vacuum_step_hafnia_less_silica_eV": -0.65, "slab_gap_eV": 2.682, "highest_filled_state_shares": {"Si": 0.0, "O": 0.95, "Hf": 0.04, "Nb": 0.0}, "lowest_empty_state_shares": {"Si": 0.01, "O": 0.32, "Hf": 0.01, "Nb": 0.66}, "threshold_shift_V": -1.191, "largest_force_left_eV_per_angstrom": 0.1, "dopants": {"Nb": {"effective_coordination_number": 4.54, "oxygen_bond_angstrom": 1.912, "share_of_its_oxygens_on_Si": 0.31, "share_of_its_oxygens_on_Hf": 0.38}}, "Si_O_Si_bridges": 43, "oxygens_on_one_Si": 10, "O_O_bonds": 0}, "structure_from_the_learned_potentials": {"cell_angstrom": [10.5, 10.5, 30.0], "elements": "Si O O O O Si Si O O O Si O Si O O Si Si O Si Si O O O O O O O Si O O Si O O O O O O O Si O Si Si O O Si O Si O O O O Si O O O O Si O O O Si O O Si O O Si O O Si Si Si O O O O Hf O O Hf Hf O O O O O Hf O O O O O Hf O O O Hf O O O O O O Hf O O Hf Hf Hf O O O O O Hf O O Hf Hf Hf O O Hf O O Hf O O O O Hf Hf O O Hf O Hf O Hf Hf O Hf Hf O O O O O O O O O Nb O O O O Nb O O Nb O Nb Nb O Nb O O O Nb O Nb", "tags": "1111101001001000110101010100110100111100100110101001001000011110010110111121112112111211121211222122111121221212211111122222212121221122221222221111111111111111111111111111", "positions_angstrom": [[9.309, 2.816, 12.638], [0.156, 5.073, 14.606], [3.395, 9.257, 11.917], [9.846, 6.839, 12.866], [8.16, 3.508, 13.605], [1.683, 9.349, 6.03], [7.505, 5.644, 9.97], [3.358, 4.165, 8.626], [4.925, 0.256, 5.788], [8.145, 8.774, 12.97], [9.61, 0.079, 6.214], [5.833, 0.377, 8.254], [3.92, 2.921, 11.448], [0.012, 7.313, 8.906], [5.95, 8.423, 5.458], [5.747, 9.278, 8.524], [7.848, 2.468, 10.084], [2.411, 3.115, 12.033], [7.364, 8.308, 6.302], [6.124, 1.006, 12.094], [2.105, 6.207, 7.873], [7.926, 6.528, 11.257], [8.967, 1.576, 6.036], [9.911, 1.613, 13.525], [4.511, 8.769, 7.579], [5.376, 8.852, 10.001], [7.072, 8.589, 7.886], [4.584, 9.181, 5.985], [2.179, 2.326, 16.016], [0.152, 9.775, 12.981], [1.116, 0.447, 8.335], [4.833, 1.977, 12.422], [8.209, 4.13, 6.726], [3.106, 8.949, 5.307], [1.547, 7.522, 14.126], [4.562, 4.448, 11.455], [6.597, 1.566, 10.627], [5.763, 9.946, 12.203], [8.014, 2.541, 6.958], [8.266, 6.064, 8.627], [7.411, 3.465, 15.076], [0.682, 6.831, 7.502], [0.907, 7.991, 6.423], [9.363, 8.634, 10.748], [4.881, 8.785, 11.535], [1.533, 2.036, 8.32], [8.81, 7.684, 11.957], [8.243, 2.182, 8.53], [1.48, 4.828, 10.139], [2.145, 10.183, 7.342], [6.48, 2.259, 6.551], [0.32, 8.507, 10.043], [10.131, 0.107, 7.772], [10.202, 5.732, 6.846], [6.108, 2.576, 18.686], [7.892, 6.78, 6.133], [8.597, 5.654, 7.077], [3.987, 2.076, 7.36], [8.492, 9.428, 5.895], [7.624, 4.059, 10.26], [1.375, 4.324, 11.674], [3.519, 6.49, 10.096], [8.969, 2.113, 11.193], [5.31, 1.259, 6.992], [0.48, 10.253, 5.336], [3.681, 2.139, 10.026], [3.064, 2.584, 8.558], [1.011, 9.974, 9.667], [5.936, 5.918, 9.785], [2.675, 5.5, 9.193], [4.81, 5.98, 10.927], [0.653, 6.255, 13.584], [4.138, 4.044, 17.316], [5.378, 0.165, 18.951], [2.035, 9.359, 22.879], [7.344, 1.003, 13.178], [5.495, 6.832, 20.531], [7.279, 2.827, 20.952], [9.034, 9.359, 22.878], [3.7, 9.419, 19.301], [2.0, 6.908, 20.596], [3.786, 9.033, 24.692], [1.957, 8.261, 19.029], [3.747, 5.478, 21.044], [10.085, 2.54, 16.134], [2.031, 1.386, 22.678], [0.31, 4.223, 19.433], [1.961, 3.06, 19.016], [0.29, 2.745, 20.871], [5.534, 4.107, 22.878], [10.039, 0.829, 18.756], [9.035, 4.111, 22.881], [7.283, 4.138, 19.498], [3.774, 7.986, 20.793], [3.784, 1.34, 24.632], [0.284, 6.592, 24.642], [3.786, 10.472, 23.161], [10.39, 3.914, 12.148], [7.285, 6.591, 24.637], [2.036, 4.111, 22.876], [7.179, 8.004, 20.352], [1.74, 5.586, 12.598], [2.1, 0.269, 19.16], [5.674, 1.441, 20.546], [0.287, 3.781, 24.691], [7.388, 0.324, 20.98], [5.534, 7.886, 24.268], [0.284, 10.474, 23.162], [6.096, 1.062, 17.216], [7.283, 3.781, 24.693], [0.21, 0.19, 21.046], [0.284, 9.034, 24.691], [9.032, 1.387, 22.681], [0.68, 0.051, 16.633], [3.663, 4.297, 19.335], [7.351, 5.543, 21.037], [2.043, 5.527, 19.149], [9.057, 1.6, 20.561], [8.95, 7.057, 20.555], [9.034, 7.887, 24.268], [9.036, 6.638, 22.684], [3.786, 6.591, 24.64], [5.534, 2.635, 24.267], [5.532, 1.386, 22.681], [0.284, 1.341, 24.634], [2.093, 1.664, 20.555], [7.283, 9.032, 24.692], [0.225, 5.5, 21.004], [5.532, 6.634, 22.684], [8.985, 5.706, 18.962], [9.035, 2.636, 24.267], [2.034, 7.888, 24.272], [0.224, 8.032, 20.846], [3.946, 2.715, 20.556], [0.285, 5.226, 23.169], [5.536, 9.357, 22.876], [3.786, 5.224, 23.166], [7.285, 1.34, 24.638], [0.377, 9.483, 19.384], [7.285, 5.223, 23.166], [2.033, 6.638, 22.687], [2.035, 2.636, 24.264], [7.286, 10.474, 23.164], [3.784, 3.782, 24.692], [8.03, 4.705, 15.961], [9.019, 3.149, 19.049], [8.895, 10.242, 15.434], [7.873, 0.316, 17.935], [9.101, 8.564, 18.865], [9.884, 7.234, 16.101], [5.781, 3.697, 14.924], [7.386, 7.181, 17.32], [8.917, 6.104, 16.949], [3.391, 9.655, 17.156], [2.668, 4.499, 15.07], [4.423, 1.426, 16.028], [3.85, 0.21, 21.022], [1.793, 8.937, 12.912], [5.086, 7.205, 11.981], [6.21, 9.552, 16.75], [7.017, 8.786, 18.235], [5.287, 8.062, 18.793], [0.916, 3.88, 15.843], [4.03, 3.364, 15.691], [1.271, 8.02, 11.268], [2.522, 0.302, 16.094], [0.297, 4.805, 17.306], [5.545, 5.263, 19.204], [7.517, 2.098, 16.014], [8.905, 10.432, 13.63], [2.524, 10.131, 14.378], [9.456, 0.943, 16.936]]}, "structure_after_r2SCAN": {"cell_angstrom": [10.5, 10.5, 30.0], "elements": "Si O O O O Si Si O O O Si O Si O O Si Si O Si Si O O O O O O O Si O O Si O O O O O O O Si O Si Si O O Si O Si O O O O Si O O O O Si O O O Si O O Si O O Si O O Si Si Si O O O O Hf O O Hf Hf O O O O O Hf O O O O O Hf O O O Hf O O O O O O Hf O O Hf Hf Hf O O O O O Hf O O Hf Hf Hf O O Hf O O Hf O O O O Hf Hf O O Hf O Hf O Hf Hf O Hf Hf O O O O O O O O O Nb O O O O Nb O O Nb O Nb Nb O Nb O O O Nb O Nb", "tags": "1111101001001000110101010100110100111100100110101001001000011110010110111121112112111211121211222122111121221212211111122222212121221122221222221111111111111111111111111111", "positions_angstrom": [[9.425, 2.874, 12.593], [0.383, 5.212, 14.539], [3.455, 9.392, 11.774], [9.979, 6.882, 12.803], [8.323, 3.664, 13.503], [1.683, 9.349, 6.03], [7.543, 5.672, 10.0], [3.358, 4.165, 8.626], [4.925, 0.256, 5.788], [8.268, 8.809, 13.008], [9.61, 0.079, 6.214], [5.833, 0.377, 8.254], [3.988, 2.926, 11.433], [0.012, 7.313, 8.906], [5.95, 8.423, 5.458], [5.747, 9.278, 8.524], [7.901, 2.494, 10.09], [2.486, 3.134, 12.03], [7.364, 8.308, 6.302], [6.207, 1.021, 12.117], [2.105, 6.207, 7.873], [7.99, 6.561, 11.275], [8.967, 1.576, 6.036], [10.004, 1.685, 13.505], [4.511, 8.769, 7.579], [5.462, 8.849, 10.01], [7.072, 8.589, 7.886], [4.584, 9.181, 5.985], [2.506, 2.554, 15.829], [0.248, 9.89, 12.887], [1.116, 0.447, 8.335], [4.904, 1.992, 12.414], [8.209, 4.13, 6.726], [3.106, 8.949, 5.307], [1.739, 7.63, 14.002], [4.616, 4.458, 11.441], [6.678, 1.57, 10.646], [5.838, 9.957, 12.226], [8.014, 2.541, 6.958], [8.266, 6.064, 8.627], [7.692, 3.724, 15.01], [0.682, 6.831, 7.502], [0.907, 7.991, 6.423], [9.406, 8.671, 10.738], [4.936, 8.827, 11.529], [1.533, 2.036, 8.32], [8.889, 7.725, 11.961], [8.243, 2.182, 8.53], [1.484, 4.827, 10.111], [2.145, 10.183, 7.342], [6.48, 2.259, 6.551], [0.363, 8.515, 10.044], [10.131, 0.107, 7.772], [10.202, 5.732, 6.846], [6.565, 2.932, 18.574], [7.892, 6.78, 6.133], [8.597, 5.654, 7.077], [3.987, 2.076, 7.36], [8.492, 9.428, 5.895], [7.655, 4.081, 10.273], [1.472, 4.353, 11.655], [3.542, 6.482, 10.079], [9.067, 2.16, 11.159], [5.31, 1.259, 6.992], [0.48, 10.253, 5.336], [3.715, 2.142, 10.016], [3.064, 2.584, 8.558], [1.026, 9.996, 9.664], [5.977, 5.966, 9.825], [2.675, 5.5, 9.193], [4.825, 6.008, 10.939], [0.833, 6.372, 13.479], [4.523, 4.261, 17.233], [5.744, 0.561, 18.856], [2.463, 9.815, 22.764], [7.434, 1.049, 13.187], [5.908, 7.232, 20.41], [7.671, 3.268, 20.867], [9.461, 9.815, 22.762], [4.111, 9.808, 19.212], [2.412, 7.324, 20.484], [4.213, 9.489, 24.577], [2.372, 8.665, 18.926], [4.163, 5.908, 20.922], [10.432, 2.787, 16.099], [2.459, 1.842, 22.562], [0.715, 4.635, 19.337], [2.356, 3.463, 18.889], [0.712, 3.175, 20.763], [5.962, 4.563, 22.762], [10.401, 1.232, 18.648], [9.463, 4.567, 22.766], [7.684, 4.535, 19.394], [4.192, 8.41, 20.701], [4.212, 1.796, 24.517], [0.711, 7.048, 24.527], [4.214, 10.928, 23.046], [10.5, 3.966, 12.118], [7.712, 7.047, 24.522], [2.463, 4.567, 22.761], [7.598, 8.423, 20.194], [1.898, 5.641, 12.511], [2.521, 0.684, 19.009], [6.085, 1.861, 20.433], [0.715, 4.237, 24.576], [7.812, 0.76, 20.854], [5.962, 8.342, 24.152], [0.711, 10.93, 23.047], [6.444, 1.385, 17.12], [7.711, 4.237, 24.578], [0.657, 0.632, 20.916], [0.711, 9.49, 24.576], [9.46, 1.843, 22.566], [1.026, 0.265, 16.602], [4.06, 4.704, 19.229], [7.766, 5.983, 20.909], [2.449, 5.937, 19.032], [9.467, 2.037, 20.464], [9.38, 7.469, 20.423], [9.461, 8.343, 24.153], [9.463, 7.094, 22.568], [4.214, 7.047, 24.524], [5.962, 3.091, 24.152], [5.96, 1.842, 22.566], [0.712, 1.797, 24.519], [2.501, 2.066, 20.429], [7.71, 9.488, 24.577], [0.628, 5.946, 20.882], [5.96, 7.09, 22.569], [9.389, 6.106, 18.826], [9.462, 3.092, 24.152], [2.461, 8.344, 24.156], [0.638, 8.468, 20.731], [4.36, 3.136, 20.426], [0.712, 5.682, 23.053], [5.963, 9.813, 22.76], [4.213, 5.68, 23.051], [7.713, 1.796, 24.523], [0.796, 9.895, 19.262], [7.713, 5.679, 23.051], [2.461, 7.094, 22.572], [2.462, 3.092, 24.148], [7.713, 10.93, 23.049], [4.212, 4.238, 24.576], [8.326, 4.969, 15.865], [9.425, 3.566, 18.975], [9.177, 10.364, 15.436], [8.227, 0.617, 17.854], [9.533, 8.95, 18.725], [10.204, 7.5, 15.883], [6.07, 3.95, 14.845], [7.808, 7.519, 17.198], [9.282, 6.386, 16.794], [3.755, 9.938, 17.024], [2.96, 4.794, 15.046], [4.747, 1.692, 15.948], [4.249, 0.642, 20.906], [1.906, 9.092, 12.853], [5.06, 7.246, 11.994], [6.56, 9.889, 16.651], [7.438, 9.124, 18.111], [5.683, 8.439, 18.687], [1.246, 4.133, 15.794], [4.335, 3.62, 15.605], [1.35, 8.064, 11.244], [2.849, 0.529, 15.969], [0.644, 5.145, 17.205], [5.94, 5.649, 19.081], [7.865, 2.35, 15.902], [9.021, 10.495, 13.641], [2.716, 10.264, 14.281], [9.808, 1.176, 16.846]]}, "run_times": ["melt and quench of 2 cells with the learned potential PET-MAD, 64 runs (172 atoms): 2,460 to 5,323 s each on 4 vCPUs (AMD EPYC, Intel Xeon).", "r²SCAN relaxation, 128 runs (172 atoms): 103 to 619 s each on 16 vCPUs (AMD EPYC, Intel Xeon).", "HSE06 single point, 4 runs (172 atoms): 422 to 573 s each on 16 vCPUs (AMD EPYC)."]}